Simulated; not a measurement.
{"formula": "Y3Pd12Ag", "space_group": "P4/mmm", "property": "orbital make-up of the electronic states", "method": {"name": "r²SCAN, with Löwdin's projections of the states", "program": "our DFT code", "known_error": "In our tests on 61 crystals, our DFT code and VASP agreed within 0.05 eV on a centre and 1 point on a share nine times in ten, but another choice of orbitals often changes a share by 10 to 60% of itself, and typically moves a centre by 0.1 eV, or by 0.3 for an early metal's d and 0.7 for a metal's p."}, "notes": ["Our DFT code projects the states on free atoms' orbitals, made orthogonal by Löwdin's method, and our own script averages over energy, so counts and shares are approximate.", "A shell's centre is the mean energy of the middle 80% of its filled states, over all its element's atoms, and its marks are the means around their 10% and 90% points. Its count includes its share of the bonds, so a formally empty shell has one too.", "Energies are from the Fermi level, and states are counted down to −12 eV, or −17 for Y 4d. A shell may have gaps between its marks, so its centre is a mean and needn't be a level. Weight in a distant band can pull a mark far out, and the centre too.", "Densities of states are of both spins, and are converged to about 5%, except beside narrow peaks and in dips. Those at the Fermi level are averaged over about 0.1 eV, so beside a steep edge they take in its tail.", "The rest of the states lies in shells that aren't named, such as most elements' outer s, or in no orbital, as between the atoms. Most metals' empty p shells aren't projected on, so their neighbours' counts and shares take in part of that weight.", "The d shell of Y is wide enough to take in part of the neighbours' states, so its weight in the filled states and at the Fermi level can be too high."], "structure": {"cell": {"a": 4.075, "c": 16.159}, "sites": [["Y", "1a", 0, 0, 0], ["Y", "2g", 0, 0, 0.255], ["Pd", "1c", 0.5, 0.5, 0], ["Pd", "1d", 0.5, 0.5, 0.5], ["Pd", "2h", 0.5, 0.5, 0.254], ["Pd", "4i", 0, 0.5, 0.1269], ["Pd", "4i", 0, 0.5, 0.3806], ["Ag", "1b", 0, 0, 0.5]], "relaxed_in": "r²SCAN", "starting_structure": "a calculated one from the Alexandria database"}, "values": {"filled_shells": {"Y 4d": {"electrons_per_atom": 1.9, "centre_eV": -2.85, "lower_mark_eV": -4.4, "upper_mark_eV": -0.7}, "Pd 4d": {"electrons_per_atom": 9.4, "centre_eV": -2.49, "lower_mark_eV": -4.2, "upper_mark_eV": -0.8}, "Ag 4d": {"electrons_per_atom": 9.8, "centre_eV": -4.29, "lower_mark_eV": -5.1, "upper_mark_eV": -1.9}}, "states_at_the_fermi_level_per_eV_per_atom": 0.66, "mean_states_per_eV_per_atom_in_ranges_from_the_fermi_level": {"−1.5 to 0 eV": 1.25, "−0.3 to 0 eV": 0.76, "0 to 0.3 eV": 0.43, "0 to 1.5 eV": 0.22}, "shares_at_the_fermi_level_percent": {"Pd 4d": 69, "Y 4d": 10, "Ag 4d": 1, "the rest": 20}, "states_at_the_fermi_level_per_eV_per_atom_of_its_element": {"Y 4d": 0.36, "Pd 4d": 0.61, "Ag 4d": 0.14}}, "ground_state": {"method": "r²SCAN", "program": "our DFT code", "energy_above_hull_meV_per_atom": 14, "magnetic_order": "none"}, "notes_on_the_results": {"notes": ["Within 1.5 eV of the Fermi level the density of states, per eV and atom and averaged over about 0.1 eV, is highest (2.07) at the lower end of that range. Within 1.5 eV of the Fermi level it is lowest (0.079) at the upper end of that range."]}, "run_times": {"this_property": ["Our DFT code, r²SCAN single point with density of states (16 atoms, 243 k-points, 1,024-point k-mesh for the density of states): 49 s on 16 vCPUs (Intel Xeon)."]}}